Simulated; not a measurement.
{"formula": "AgBiVO5", "space_group": "P-1", "property": "band gap", "method": {"name": "HSE06, without phonons or spin–orbit coupling, but for the values that name the coupling", "program": "dft", "known_error": "We have no test on such magnets, and in our tests on 44 magnetic insulators of 3d metals HSE06 missed the measured gap by 0.7 eV on average."}, "notes": ["Whether the gap is direct is judged in the zone of the magnetic cell, which is twice as large as the crystal's primitive cell and folds its bands.", "That is with the moments along c, and is only an estimate, since a magnet's band edges may be other states in the two methods.", "The remaining notes are on the crystal's structure and ground state.", "r²SCAN can choose the wrong magnetic order, or give one to a crystal that really has none."], "caution": "The crystal's structure or ground state is in some doubt; see the notes after the results.", "values": {"band_gap_eV": 1.86, "gap_type": "indirect", "least_direct_gap_eV": 1.93, "band_gap_with_spin_orbit_eV": 1.85, "sizes_of_the_largest_moments_within_atomic_spheres_μB": {"Ag": 0.5, "O": 0.11}}, "structure": {"cell": {"a": 5.496, "b": 6.958, "c": 7.067, "alpha": 103.74, "beta": 113.06, "gamma": 98.73}, "sites": [["Ag", "2i", 0.188, 0.1431, 0.2754], ["Bi", "2i", 0.4087, 0.7455, 0.9878], ["V", "2i", 0.1529, 0.674, 0.3701], ["O", "2i", 0.0741, 0.4194, 0.2075], ["O", "2i", 0.1386, 0.2872, 0.6375], ["O", "2i", 0.2393, 0.9847, 0.9055], ["O", "2i", 0.2858, 0.8436, 0.2625], ["O", "2i", 0.3917, 0.7112, 0.6324]], "relaxed_in": "r²SCAN", "starting_structure": "a calculated one from the Open Quantum Materials Database"}, "ground_state": {"method": "r²SCAN", "program": "dft", "energy_above_hull_meV_per_atom": 56, "band_gap_eV": 0.66, "band_gap_with_spin_orbit_eV": 0.65, "magnetic_order": "antiferromagnetic"}, "notes_on_the_results": {"notes": ["The gap with spin–orbit coupling is HSE06's, less the 0.01 eV that the coupling takes from the gap in r²SCAN on this structure.", "The coupling changes the ground state's gap by at most a third, and on average narrows its direct gaps by under a third of the least one, so the bands are taken not to be inverted by it.", "The remaining notes are on the crystal's structure and ground state.", "The ground state's band edges weren't searched for again with spin–orbit coupling, so its gap with that may be too wide."]}, "run_times": {"this_property": ["HSE06 single point with band energies (32 atoms, 18 k-points, bands at 8 k-points, spin-polarised): 98 s on 16 vCPUs (AMD EPYC)."]}}